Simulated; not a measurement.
{"formula": "C4H6F4Li2N2O11S4", "space_group": "P-1", "property": "electric field gradients and quadrupole couplings", "method": {"name": "r²SCAN+rVV10", "program": "dft", "known_error": "In our tests on 74 crystals, 83 quadrupole couplings of various elements lay typically 10% from the measured ones, and within 25% four times in five, though small ones can be far off."}, "notes": ["The gradients are for atoms at rest. Vzz is the tensor's principal value of largest size. A coupling is the size of eQVzz/h, for the isotope's tabulated quadrupole moment Q (Stone, IAEA, INDC(NDS)-0833, 2021). A site's number counts its element's sites in the structure's order.", "Our tests had no ²H, and no ¹⁴N in a molecule. Where water or a CH₃, NH₃ or NH₄ group turns, a measured coupling is an average, and can be far smaller.", "The remaining notes are on the crystal's structure and ground state.", "The gap in r²SCAN+rVV10 is typically 20 to 30% too narrow, by our tests."], "caution": "Some of these results are doubtful; see the notes after them.", "structure": {"cell": {"a": 7.267, "b": 9.204, "c": 12.681, "alpha": 77.43, "beta": 77.21, "gamma": 73.43}, "sites": [["Li", "2i", 0.0227, 0.5022, 0.3267], ["Li", "2i", 0.3714, 0.4198, 0.8151], ["C", "2i", 0.0577, 0.8658, 0.6526], ["C", "2i", 0.1735, 0.7224, 0.7085], ["C", "2i", 0.3379, 0.729, 0.7642], ["C", "2i", 0.4852, 0.1226, 0.1934], ["N", "2i", 0.14, 0.7555, 0.0115], ["N", "2i", 0.5022, 0.3201, 0.484], ["H", "2i", 0.0175, 0.0599, 0.2865], ["H", "2i", 0.0461, 0.1583, 0.3868], ["H", "2i", 0.154, 0.9279, 0.5934], ["H", "2i", 0.3463, 0.1868, 0.2328], ["H", "2i", 0.488, 0.8284, 0.893], ["H", "2i", 0.4917, 0.0012, 0.2049], ["S", "2i", 0.0739, 0.2484, 0.9906], ["S", "2i", 0.2254, 0.7234, 0.1192], ["S", "2i", 0.291, 0.2979, 0.5021], ["S", "2i", 0.3822, 0.7103, 0.4184], ["O", "2i", 0.0964, 0.2311, 0.1016], ["O", "2i", 0.1641, 0.6092, 0.2051], ["O", "2i", 0.1505, 0.5943, 0.7162], ["O", "2i", 0.1637, 0.3404, 0.5997], ["O", "2i", 0.1457, 0.365, 0.911], ["O", "2i", 0.2076, 0.6607, 0.4588], ["O", "2i", 0.2213, 0.3484, 0.3999], ["O", "2i", 0.3608, 0.8679, 0.754], ["O", "2i", 0.4292, 0.7163, 0.0908], ["O", "2i", 0.4332, 0.6126, 0.8117], ["O", "2i", 0.5031, 0.3257, 0.6841], ["F", "2i", 0.1328, 0.8783, 0.1678], ["F", "2i", 0.201, 0.0932, 0.9505], ["F", "2i", 0.3251, 0.1175, 0.5207], ["F", "2i", 0.3135, 0.8926, 0.3957]], "relaxed_in": "r²SCAN+rVV10", "starting_structure": "a measured one from the Crystallography Open Database"}, "values": {"sites": {"Li1": {"Vzz_1e21_V_per_m2": -0.065, "asymmetry": 0.36, "isotope": "7Li", "quadrupole_coupling_size_MHz": 0.063, "highest_NQR_line_MHz": 0.032}, "Li2": {"Vzz_1e21_V_per_m2": -0.073, "asymmetry": 0.46, "isotope": "7Li", "quadrupole_coupling_size_MHz": 0.071, "highest_NQR_line_MHz": 0.037}, "C1": {"Vzz_1e21_V_per_m2": 1.01, "asymmetry": 0.6}, "C2": {"Vzz_1e21_V_per_m2": 5.59, "asymmetry": 0.27}, "C3": {"Vzz_1e21_V_per_m2": 3.3, "asymmetry": 0.82}, "C4": {"Vzz_1e21_V_per_m2": 5.67, "asymmetry": 0.05}, "N1": {"Vzz_1e21_V_per_m2": 9.16, "asymmetry": 0.56, "Vzz_axis": "at 28° to its shortest bond (to S)", "isotope": "14N", "quadrupole_coupling_size_MHz": 4.53, "highest_NQR_line_MHz": 4.02}, "N2": {"Vzz_1e21_V_per_m2": 9.05, "asymmetry": 0.59, "Vzz_axis": "at 29° to its shortest bond (to S)", "isotope": "14N", "quadrupole_coupling_size_MHz": 4.47, "highest_NQR_line_MHz": 4.01}, "H1": {"Vzz_1e21_V_per_m2": 2.76, "asymmetry": 0.04, "isotope": "2H", "quadrupole_coupling_size_MHz": 0.191, "highest_NQR_line_MHz": 0.145}, "H2": {"Vzz_1e21_V_per_m2": 2.84, "asymmetry": 0.03, "isotope": "2H", "quadrupole_coupling_size_MHz": 0.196, "highest_NQR_line_MHz": 0.149}, "H3": {"Vzz_1e21_V_per_m2": 2.8, "asymmetry": 0.04, "isotope": "2H", "quadrupole_coupling_size_MHz": 0.193, "highest_NQR_line_MHz": 0.147}, "H4": {"Vzz_1e21_V_per_m2": 2.78, "asymmetry": 0.09, "isotope": "2H", "quadrupole_coupling_size_MHz": 0.192, "highest_NQR_line_MHz": 0.149}, "H5": {"Vzz_1e21_V_per_m2": 2.71, "asymmetry": 0.1, "isotope": "2H", "quadrupole_coupling_size_MHz": 0.188, "highest_NQR_line_MHz": 0.145}, "H6": {"Vzz_1e21_V_per_m2": 2.82, "asymmetry": 0.09, "isotope": "2H", "quadrupole_coupling_size_MHz": 0.195, "highest_NQR_line_MHz": 0.151}, "S1": {"Vzz_1e21_V_per_m2": 9.42, "asymmetry": 0.44, "isotope": "33S", "quadrupole_coupling_size_MHz": 15.8, "highest_NQR_line_MHz": 8.16}, "S2": {"Vzz_1e21_V_per_m2": 9.24, "asymmetry": 0.34, "isotope": "33S", "quadrupole_coupling_size_MHz": 15.5, "highest_NQR_line_MHz": 7.91}, "S3": {"Vzz_1e21_V_per_m2": 9.24, "asymmetry": 0.23, "isotope": "33S", "quadrupole_coupling_size_MHz": 15.5, "highest_NQR_line_MHz": 7.82}, "S4": {"Vzz_1e21_V_per_m2": 9.35, "asymmetry": 0.49, "isotope": "33S", "quadrupole_coupling_size_MHz": 15.7, "highest_NQR_line_MHz": 8.15}, "O1": {"Vzz_1e21_V_per_m2": 12.1, "asymmetry": 0.19, "isotope": "17O", "quadrupole_coupling_size_MHz": 7.51, "highest_NQR_line_MHz": 2.24}, "O2": {"Vzz_1e21_V_per_m2": 12.5, "asymmetry": 0.13, "isotope": "17O", "quadrupole_coupling_size_MHz": 7.76, "highest_NQR_line_MHz": 2.32}, "O3": {"Vzz_1e21_V_per_m2": -16.9, "asymmetry": 0.21, "isotope": "17O", "quadrupole_coupling_size_MHz": 10.5, "highest_NQR_line_MHz": 3.11}, "O4": {"Vzz_1e21_V_per_m2": 12.4, "asymmetry": 0.17, "isotope": "17O", "quadrupole_coupling_size_MHz": 7.7, "highest_NQR_line_MHz": 2.3}, "O5": {"Vzz_1e21_V_per_m2": 12.5, "asymmetry": 0.15, "isotope": "17O", "quadrupole_coupling_size_MHz": 7.76, "highest_NQR_line_MHz": 2.32}, "O6": {"Vzz_1e21_V_per_m2": 12.1, "asymmetry": 0.2, "isotope": "17O", "quadrupole_coupling_size_MHz": 7.49, "highest_NQR_line_MHz": 2.23}, "O7": {"Vzz_1e21_V_per_m2": 12.8, "asymmetry": 0.15, "isotope": "17O", "quadrupole_coupling_size_MHz": 7.92, "highest_NQR_line_MHz": 2.37}, "O8": {"Vzz_1e21_V_per_m2": 14.4, "asymmetry": 0.2, "isotope": "17O", "quadrupole_coupling_size_MHz": 8.94, "highest_NQR_line_MHz": 2.66}, "O9": {"Vzz_1e21_V_per_m2": 12.7, "asymmetry": 0.13, "isotope": "17O", "quadrupole_coupling_size_MHz": 7.87, "highest_NQR_line_MHz": 2.35}, "O10": {"Vzz_1e21_V_per_m2": -14.4, "asymmetry": 0.02, "isotope": "17O", "quadrupole_coupling_size_MHz": 8.9, "highest_NQR_line_MHz": 2.67}, "O11": {"Vzz_1e21_V_per_m2": 12.4, "asymmetry": 0.14, "isotope": "17O", "quadrupole_coupling_size_MHz": 7.68, "highest_NQR_line_MHz": 2.3}, "F1": {"Vzz_1e21_V_per_m2": 23.8, "asymmetry": 0.05}, "F2": {"Vzz_1e21_V_per_m2": 23.7, "asymmetry": 0.05}, "F3": {"Vzz_1e21_V_per_m2": 23.9, "asymmetry": 0.05}, "F4": {"Vzz_1e21_V_per_m2": 23.6, "asymmetry": 0.04}}}, "ground_state": {"method": "r²SCAN+rVV10", "program": "dft", "energy_above_hull_meV_per_atom": 274, "magnetic_order": "none"}, "notes_on_the_results": {"notes": ["By Löwdin's projections, N1's p orbital along the axis of Vzz holds 1.16 electrons, and the two across it 1.60 each on average; N2's p orbital along the axis of Vzz holds 1.16 electrons, and the two across it 1.60 each on average. These counts move charge from anions to cations, so they compare only between sites with like neighbours, and to about 0.03 electron. In our tests such counts followed large changes of a gradient, but not always those of about 10%.", "Where the asymmetry is near 1, Vzz's sign and axis say little.", "The remaining notes are on the crystal's structure and ground state.", "The crystal's relaxation moved far from the starting structure.", "Its volume ends 7% smaller than in the measured structure from which it began. The calculation leaves out thermal and zero-point expansion."]}, "run_times": {"this_property": ["r²SCAN+rVV10 single point with electric field gradients (66 atoms, 60 k-points): 51 s on 16 vCPUs (AMD EPYC).", "r²SCAN+rVV10 single point (66 atoms, 60 k-points): 81 s on 16 vCPUs (AMD EPYC).", "Together these used 35 vCPU-minutes."]}}